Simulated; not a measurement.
{"formula": "HoCrO4Br", "space_group": "C2/m", "property": "relaxed structure and formation energy", "method": {"name": "r²SCAN", "program": "our DFT code", "known_error": "On compounds of trivalent lanthanides with 4f in the core in our tests, it missed measured volumes by 1.5% and five formation enthalpies by 0.1 eV per atom on average. Its competing phases and elements may have used any of our builds. Put on one zero, their energies agreed within 0.13 meV per atom in nine of ten, but about one magnetic run in fifty ended in another state."}, "notes": ["A learned potential took the relaxation's first steps, and DFT finished it. No distortion of lower symmetry was looked for, except any that an order of spins or orbitals brings, so the crystal may be unstable against one.", "The hull is built from a list of measured and predicted phases of these elements, in the same method. Most of those were relaxed by a learned potential and then loosely by DFT, which in a few left the potential's cell as it was.", "A label such as O1 counts that element's sites, in the structure's order.", "Our list of phases has no other structure of this formula, so none was compared.", "Ho is calculated as trivalent, with its 4f electrons held in the core, so their moment and levels are left out. Its PAW file is pslibrary's, regenerated with an added f projector that was set by agreement with VASP.", "Holding 4f in the core leaves false steps in formation energy from one lanthanide to the next. In our tests against measurement, and relative to La₂O₃, the sesquioxides in plain r²SCAN are bound too weakly by 0.4 eV for each Pr, 0.25 for Nd and 0.1 for Sm, and too strongly by up to 0.1 for Tb to Er and 0.2 for Tm. Gd's and Lu's, with 4f in the valence, are 0.15 and 0.2 too weak on that scale. The steps are smaller in alloys. The energy above the hull mostly cancels these steps. A frozen 4f shell overstates the lanthanides' contraction. In our r²SCAN tests against measured cells, insulators' volumes were typically 2% too large with Pr or Nd and 1 to 2% too small with Dy to Tm, against 0.5% too large with Y, La or Lu."], "caution": "Some of these results are doubtful; see the notes after them.", "values": {"formation_energy_eV_per_atom": -2.447, "energy_above_hull_meV_per_atom": 7, "band_gap_eV": 0.6, "gap_is_direct": false, "least_direct_gap_eV": 0.76, "density_g_per_cm3": 5.26, "volume_Å3_per_atom": 16.26, "magnetic_order_without_4f_moments": "none", "dimensions_of_bonding": 3, "is_polar": false, "nearest_neighbours_Å": {"Cr–O": 1.62, "Ho–O": 2.29, "Ho–Br": 2.84}, "neighbours": {"Ho": "6 O at 2.29 to 2.48 Å and 2 Br at 2.84 and 2.87 Å [HoO₆Br₂ triangular dodecahedron]", "Cr": "4 O (2 at 1.62 and 2 at 1.67 Å) [CrO₄ tetrahedron, angles 101 to 113°]", "Br": "2 Ho at 2.84 and 2.87 Å (107° apart)", "O1": "1 Cr at 1.62 Å and 1 Ho at 2.33 Å", "O2": "1 Cr at 1.62 Å and 1 Ho at 2.32 Å", "O3": "1 Cr at 1.67 Å and 2 Ho at 2.29 and 2.48 Å"}, "shortest_distances_of_other_pairs_Å": {"Ho–Cr": 3.17, "Cr–Cr": 3.91, "Ho–Ho": 3.92}, "lowest_mixture_of_other_formulas": [{"formula": "HoCrO4", "space_group": "I4_1/amd", "share_of_atoms": 0.857, "formation_energy_eV_per_atom": -2.863, "structure_is_from": "the Materials Project"}, {"formula": "Br2", "share_of_atoms": 0.143}], "energy_above_that_mixture_meV_per_atom": 7}, "structure": {"cell": {"a": 10.083, "b": 7.032, "c": 6.644, "beta": 104.86}, "sites": [["Ho", "4i", 0.2348, 0, 0.1219], ["Cr", "4i", 0.3621, 0, 0.7327], ["Br", "4i", 0.0173, 0, 0.7539], ["O", "4i", 0.2916, 0, 0.4851], ["O", "4i", 0.4726, 0, 0.227], ["O", "8j", 0.1884, 0.3163, 0.1456]], "relaxed_in": "r²SCAN", "before_relaxation": {"source": "a calculated one, made by putting other elements into a structure from the Materials Project or the Crystallography Open Database and relaxing it with the learned potential PET-OMat", "space_group": "C2/m", "cell": {"a": 10.224, "b": 7.1, "c": 6.691, "beta": 104.87}, "sites": [["Ho", "4i", 0.2359, 0, 0.1207], ["Cr", "4i", 0.3622, 0, 0.7325], ["Br", "4i", 0.0155, 0, 0.755], ["O", "4i", 0.2924, 0, 0.4835], ["O", "4i", 0.4727, 0, 0.2251], ["O", "8j", 0.1902, 0.3162, 0.1464]]}}, "notes_on_the_results": {"notes": ["With a gap as narrow as this crystal's, r²SCAN can put the wrong valley lowest, as it does in Ge.", "Through its 2 Br and 6 O, Ho shares edges with 3 Ho and 1 Cr, and corners with 4 Cr. Through its 4 O, Cr shares an edge with 1 Ho, and corners with 4 Ho.", "The formation energy is relative to hcp Ho (taken without spin, though weak 5d moments would lower that metal by about 20 meV per atom in r²SCAN with 4f frozen), antiferromagnetic bcc Cr, solid Br₂ and O₂ molecules.", "No lower state came from starting with parallel spins.", "The band gap is indirect, from a point near k = (0, 0.53, 0) to a point near k = (0, 0.2, 0.5). The least direct gap lies at a point near k = (0.28, 0.43, 0). Here k is in the reciprocal axes of the conventional cell.", "At its size, the gap in r²SCAN is typically 20 to 40% too narrow, by our tests, and can be under half the real one."]}, "run_times": {"relaxation_and_ground_state": ["The learned potential PET-OMat, first guess at the structure, which DFT may not use (14 atoms): 9 s on 4 vCPUs (AMD EPYC).", "Our DFT code, r²SCAN single point, 4 runs (14 atoms): from 11 s (48 k-points, light settings) to 52 s (180 k-points) on 4 vCPUs (Intel Xeon), summing to 96 s.", "Our DFT code, r²SCAN single point (14 atoms, 192 k-points): 8 s on 16 vCPUs (Intel Xeon).", "Our DFT code, r²SCAN relaxation (14 atoms, 84 k-points, 6 steps): 16 s on 16 vCPUs (Intel Xeon).", "Our DFT code, r²SCAN single point with band energies, 2 runs (14 atoms, 100 k-points): 12 s (bands at 61 k-points) and 18 s (bands at 174 k-points) on 16 vCPUs (Intel Xeon).", "Together these used 21 vCPU-minutes."]}}